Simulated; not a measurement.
{"formula": "RuAl2", "space_group": "I4/mmm", "property": "surface energy and work function", "of": {"face": "(1 0 1)", "termination": "Al, with Ru at 1.00 Å beneath it as cut"}, "method": {"name": "r²SCAN on a slab", "program": "dft", "known_error": "In our r²SCAN tests, work functions were 0.2 eV too low on average and up to 0.7 (37 faces of 16 crystals), and five elements' mean surface energies within 21% of measurement; compounds' are untested."}, "notes": ["The surface stress is rough: in our test on one face of a metal, it went from 0.8 to 1.9 N/m with the mesh and the thickness.", "The cut breaks 28.5 Ru–Al (2.58 Å), 21.3 Al–Al (2.69 Å) and 7.1 Ru–Ru (3.12 Å) bonds per nm², for the two new faces together.", "The slab is bare and stoichiometric. A learned potential (PET-OMat) chose its cut and starting positions, from which r²SCAN relaxed it. A reconstruction may have been missed, and no other thickness was tried.", "The remaining notes are on the crystal's structure and ground state.", "A real form can lie above another if it is made at high pressure or temperature. DFT can also misrank two forms, as r²SCAN puts rutile above anatase, and hcp Co above bcc."], "caution": "The crystal's structure or ground state is in some doubt; see the notes after the results.", "values": {"surface_energy_J_per_m2": 2.47, "work_function_eV": 4.35, "tensile_surface_stress_averaged_over_directions_N_per_m": 2.3, "outer_atoms_move_out_from_slab_middle_A": {"Al": -0.09}}, "structure": {"cell": {"a": 3.122, "c": 8.445}, "sites": [["Ru", "2a", 0, 0, 0], ["Al", "4e", 0, 0, 0.3409]], "relaxed_in": "r²SCAN", "starting_structure": "a calculated one from the Materials Project", "slab": {"atoms": 15, "thickness_A": 14.6, "surface_cell": {"a": 3.12, "b": 4.76, "gamma": 109.1}}}, "ground_state": {"method": "r²SCAN", "program": "dft", "energy_above_hull_meV_per_atom": 20, "magnetic_order": "none"}, "notes_on_the_results": {"notes": ["The remaining notes are on the crystal's structure and ground state.", "The crystal lies 20 meV per atom above another structure of this formula, one from the Materials Project in space group Fddd.", "The ground state's bands, in r²SCAN, touch or overlap only slightly, and that functional can close a real gap."]}, "run_times": {"this_property": ["The learned potential PET-OMat, first guess at the structure, which DFT may not use (3 atoms): 8 s on 4 vCPUs (Intel Xeon).", "The learned potential PET-OMat, screening and relaxations of candidate slabs, 3 runs (at most 112 atoms): from 18 s (1 face) to 49 s (12 faces) on 16 vCPUs (Intel Xeon), summing to 86 s.", "r²SCAN relaxation in a fixed cell, 3 runs (cell with vacuum): from 11 s (12 atoms, 144 k-points, 4 steps) to 33 s (21 atoms, 81 k-points, 5 steps) on 16 vCPUs, summing to 76 s.", "r²SCAN single point, 4 runs: from 13 s (3 atoms, 5,184 k-points) to 18 s (3 atoms, 7,452 k-points) on 4 vCPUs (AMD EPYC), summing to 60 s.", "r²SCAN single point, 2 runs (cell with vacuum): 13 s (21 atoms, 169 k-points) and 24 s (15 atoms, 324 k-points) on 16 vCPUs.", "Together these used 58 vCPU-minutes.", "These runs were for 3 cuts of its faces together."]}}